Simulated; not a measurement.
{"formula": "Ba3SiO5", "space_group": "I4/mcm", "property": "point defect", "of": {"defect": "P on Si's site"}, "method": {"name": "DD-RSH-CAM supercell at one k-point, with the atoms held where r²SCAN left them after a search in PBEsol, and corrected for its size", "program": "VASP 6.6.1, with our DFT code for the band gap and the permittivities, and pydefect 0.10.1 for the correction", "known_error": "Seventeen donors' levels were 0.19 eV from measured ones on average, but the six deeper than 0.1 eV were 0.4 off and the worst 1.7."}, "notes": ["Charges from +1 to −1 were calculated, in a supercell of 72 atoms whose images lie 10.3 Å apart. There, at one mean-value k-point, away from Γ, VASP relaxed eight defect structures with PBEsol, and then, with r²SCAN, the best at each charge that the defect held. A relaxation stops, often at its first step in the second functional, once it is predicted to gain under 4 meV more in the first or 8 meV in the second, and that gain is counted. One that runs out of steps may have up to 50 meV left. The size correction (after Kumagai and Oba) uses a static permittivity of 20 to 28 by axis.", "VASP then ran DD-RSH-CAM on four of the defect's structures and on the perfect cell, with the atoms held. Those are the states that were stable in r²SCAN or might become so, and the hybrid hasn't tested any other charge. The valence-band top is the perfect cell's highest level, moved by r²SCAN's step from its k-point to the true top, and the gap of 6.5 eV is DD-RSH-CAM's by our DFT code. DD-RSH-CAM's share of exact exchange falls from 100% at short range to 28% at long range, which is the inverse of the crystal's electronic permittivity, and is half way between at 0.3 Å.", "Only the nearest neighbours are listed, so longer bonds may be left out.", "In our tests on nine oxides of Zn, Cd or main-group metals, DD-RSH-CAM's gap was always wider than the measured one, by 0.7 eV on average. So this gap may be too wide, and levels may lie nearer one edge or both than is given.", "The remaining notes are on the crystal's structure and ground state.", "The gap in r²SCAN is typically 20 to 30% too narrow, by our tests."], "caution": "Some of these results are doubtful; see the notes after them.", "structure": {"cell": {"a": 7.299, "c": 11.273}, "sites": [["Ba", "4a", 0, 0, 0.25], ["Ba", "8h", 0.1824, 0.6824, 0], ["Si", "4b", 0, 0.5, 0.25], ["O", "4c", 0, 0, 0], ["O", "16l", 0.1272, 0.6272, 0.3373]], "relaxed_in": "r²SCAN", "starting_structure": "a measured one from the Crystallography Open Database"}, "values": {"host_band_gap_eV": 6.52, "stable_charges": null, "transition_levels": [{"charges": "+1/-1", "above_valence_band_eV": null, "below_conduction_band_eV": null}]}, "ground_state": {"method": "r²SCAN", "program": "our DFT code", "energy_above_hull_meV_per_atom": 0, "magnetic_order": "none"}, "notes_on_the_results": {"notes": ["The study in r²SCAN has these doubts. At a charge of −1, but for the move of the conduction-band bottom to HSE06's, electrons are bound hardly more deeply than in the perfect crystal, if at all, and may lie on the host. So that charge isn't counted. Whether a charge more negative than +1 is stable isn't known, since that turns on an energy that this method can't give. The hybrid ran only on its structures, so a level beside a charge of −1 isn't settled here either.", "As the Fermi level rises through the gap, the defect's charge seems to go from +1 to −1. (+1/−1) isn't settled, and came out 5.86 eV above the valence-band top and 0.66 eV below the conduction-band bottom. It takes more than one electron at once, but there the charge 0 lies 0.04 eV higher, so near that a negative U isn't shown.", "Counting from the valence-band top, the study from r²SCAN's energies, in HSE06's gap of 5.0 eV, has (+1/−1) at 4.51 eV. That puts (+1/−1) 0.50 eV below HSE06's conduction-band bottom. Not all of that study's levels are settled.", "At a charge of +1, it has 4 O at 1.55 Å, where Si had 4 O at 1.64 Å. At a charge of −1, it has 3 O at 1.63 Å, where Si had 4 O at 1.64 Å, and lies 0.4 Å off the site, and 2 O atoms have moved 0.6 to 0.8 Å off their sites.", "At a charge of −1, DD-RSH-CAM leaves a force of 1.3 eV/Å, net of any in the perfect cell, on an atom, so that state might gain up to some tenths of an eV by relaxing."]}, "run_times": {"this_property": ["Our DFT code, r²SCAN DFPT permittivity and Born charges with their ground state (18 atoms, 32 k-points, 32-point k-mesh for the density and further k-points of its own for the field's response): 11 s on 16 vCPUs (AMD EPYC).", "Our DFT code, RPA@r²SCAN dielectric matrix at one q-point with its ground state (18 atoms, 4 k-points, 1,253 empty bands, 150 eV screening cutoff): 41 s on 16 vCPUs (AMD EPYC).", "Our DFT code, DD-RSH-CAM single point (18 atoms, 16 k-points): 22 s on 16 vCPUs (AMD EPYC).", "Our DFT code, DD-RSH-CAM's screened stand-in single point with band energies (18 atoms, 16 k-points, bands at 1 k-point): 37 s on 16 vCPUs (AMD EPYC).", "Our DFT code, r²SCAN single point (18 atoms, 32 k-points): 8 s on 4 vCPUs (AMD EPYC).", "Our DFT code, HSE06 single point with band energies (18 atoms, 16 k-points, bands at 1 k-point): 31 s on 16 vCPUs (AMD EPYC).", "Our DFT code, r²SCAN single point with band energies (18 atoms, 75 k-points, bands at 4 k-points): 6 s on 4 vCPUs (AMD EPYC).", "Our DFT code, r²SCAN DFPT Γ-point phonons, permittivity and Born charges with their ground state (18 atoms, 32 k-points, 32-point k-mesh for the density and further k-points of its own for the field's response): 26 s on 16 vCPUs (AMD EPYC).", "pydefect, finite-size charge corrections, 14 runs: 2 to 4 s each on 4 vCPUs, summing to 34 s.", "Its runs, timed or not, include those on the perfect crystal, and the semilocal search for the defect's structures."]}}